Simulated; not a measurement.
{"material": "amorphous Si₆₅Al₁₈B₁₇ oxynitride with 64% N", "family": "silicate glasses and oxynitrides", "design": {"base": "Si", "second": "B", "second_percent": 17, "third": "Al", "third_percent": 18, "fourth": null, "fourth_percent": 0, "nitrogen": 64}, "nominal_atomic_percent": {"Al": 7.55, "B": 7.14, "N": 37.14, "O": 20.89, "Si": 27.28}, "method": "One cell of this glass, which learned potentials quenched from the melt and DFT then relaxed. One cell's values scatter about the glass's. Springs kept the hot anions from pairing. So fast a quench leaves more disorder than a real glass has, and the composition may really crystallise or unmix. VASP then calculated the cells in r²SCAN+rVV10 at one k-point, without spin. A cell counts as relaxed if no force is over 0.15 eV/Å. A learned potential proposes how the ions follow a strain or a field, and directions in which it slides are pinned. That can leave one cell's modulus a fifth too high. The moduli are Voigt's averages, an upper bound. Neighbours are counted within 1.32 times the cation's usual distance to its three nearest anions, and their means are over the cations. The mean bond length averages each kind of bond's median. The formation energy is from the elements' crystals and molecules, whose runs had their own cutoff and k-meshes, with no correction. The electrons' responses are plain r²SCAN's. The spectrum is of independent electrons on a finer mesh, with the empty bands raised by HSE06's shift. Tauc's line is fitted where α is 30,000 to 200,000 per cm, and no gap is given where it ends well below the cells' lowest transitions. The index is at 633 nm, from ε∞ in a finite field, with that spectrum's dispersion.", "check_against_measurements": {"summary": "Against measurements on dense films and bulk glasses of oxides and oxynitrides, this method's mean error, and its root-mean-square error in a change, were: density 1% low and 5% (45 cases); Young's modulus 18% low and 21% (29 cases); index 1% high and 3% (34 cases); dielectric constant κ 3% low and 37% (76 cases); Tauc gap 13% low and 23% (31 cases, and 1 with no value). Over amorphous materials of all sorts, they were 1% high and 2% for 50 bond lengths, and 1% high and 13% for 53 coordination numbers. No formation energy or thermal conductivity was compared.", "properties": {"density": {"bar": "met", "least_change_taken_as_resolved": "12%"}, "Young's modulus": {"bar": "missed, with an error in a change of 21% (23% among films), against a bar of 11% and 64% for predicting no change", "least_change_taken_as_resolved": "26%"}, "refractive index": {"bar": "missed, with an error in a change of 4.1% among films, against a bar of 3.5% and 19% for predicting no change", "least_change_taken_as_resolved": "7%"}, "dielectric constant κ": {"bar": "missed, with an error in a change of 37% (45% among films), against a bar of 15% and 90% for predicting no change", "least_change_taken_as_resolved": "57%"}, "Tauc gap": {"bar": "missed, with an error in a change of 23%, against a bar of 9% and 39% for predicting no change", "least_change_taken_as_resolved": "26%"}, "mean bond length": {"bar": "missed, with an error in a change of 2.7% among films, against a bar of 2% and 22% for predicting no change", "least_change_taken_as_resolved": "4%"}, "mean coordination number": {"bar": "missed, with an error in a change of 13% (15% among films), against a bar of 10% and 69% for predicting no change", "least_change_taken_as_resolved": "17%"}}}, "caution": "Some of these results are doubtful; see the notes after them.", "atoms_in_the_cell": {"Al": 7, "B": 8, "N": 37, "O": 21, "Si": 27}, "density_g_per_cm3": 2.88, "youngs_modulus_gpa": 192.337, "mean_coordination": 3.881, "mean_bond_length_angstrom": 1.699, "formation_energy_ev_per_atom": -1.687, "bulk_modulus_gpa": 134.141, "shear_modulus_gpa": 76.262, "failures": [], "structure_from_the_learned_potential": {"cubic_cell_side_angstrom": 10.295, "positions_angstrom": {"Al": [[5.607, 8.859, 5.272], [0.9, 4.107, 7.898], [7.346, 10.011, 6.905], [8.017, 8.276, 8.988], [2.113, 1.127, 4.894], [2.004, 6.809, 9.579], [4.031, 0.51, 0.659]], "B": [[7.157, 3.731, 5.134], [1.797, 0.744, 2.211], [4.548, 6.791, 0.703], [3.848, 2.545, 8.992], [4.186, 8.482, 9.268], [9.997, 6.679, 0.711], [8.172, 2.229, 3.59], [5.919, 10.235, 9.614]], "N": [[5.595, 6.003, 1.428], [2.213, 3.9, 1.686], [8.608, 7.077, 1.142], [3.052, 7.93, 8.633], [8.749, 1.243, 4.467], [1.797, 10.203, 3.48], [8.494, 2.21, 9.797], [3.057, 1.779, 9.953], [6.987, 9.988, 8.718], [0.764, 1.097, 6.116], [4.586, 3.495, 3.206], [8.612, 1.003, 7.324], [7.855, 9.616, 2.492], [3.23, 1.295, 2.264], [9.726, 8.769, 4.636], [1.063, 3.182, 9.456], [7.747, 4.437, 0.307], [1.964, 4.225, 6.336], [1.761, 2.693, 4.011], [0.834, 8.582, 7.015], [4.191, 8.698, 4.206], [0.62, 5.933, 1.552], [9.849, 3.476, 5.993], [7.653, 2.021, 2.25], [1.775, 7.515, 3.467], [8.944, 9.528, 10.059], [2.992, 6.951, 6.025], [4.548, 9.899, 9.092], [4.453, 2.086, 7.795], [3.101, 6.588, 0.773], [7.384, 4.931, 5.963], [2.873, 9.972, 6.865], [6.107, 2.818, 5.507], [5.914, 0.558, 0.59], [4.721, 4.903, 6.752], [0.917, 0.965, 1.179], [5.534, 0.665, 3.37]], "O": [[4.984, 7.756, 10.12], [6.659, 3.498, 8.139], [9.135, 4.556, 8.138], [5.506, 10.131, 6.547], [2.07, 5.538, 8.295], [5.906, 7.396, 6.201], [0.052, 8.788, 2.009], [9.744, 6.329, 6.239], [5.786, 5.74, 4.208], [7.21, 6.75, 9.319], [7.277, 9.442, 5.159], [3.844, 1.501, 5.07], [0.244, 7.059, 9.805], [3.828, 3.878, 9.427], [3.847, 9.322, 1.63], [9.735, 3.431, 1.844], [7.958, 3.525, 4.063], [0.869, 0.452, 8.768], [8.462, 8.422, 7.21], [0.559, 4.879, 3.854], [3.498, 5.977, 3.289]], "Si": [[7.961, 3.703, 9.057], [1.03, 3.81, 5.01], [9.489, 1.712, 6.038], [8.88, 8.841, 1.311], [5.92, 5.847, 5.858], [8.969, 4.917, 6.485], [1.19, 10.274, 7.26], [5.107, 2.108, 4.256], [8.456, 9.826, 4.098], [6.702, 0.595, 2.081], [4.298, 0.355, 7.521], [3.19, 7.357, 4.363], [2.152, 6.507, 2.135], [0.598, 4.421, 2.271], [3.044, 5.398, 6.846], [0.742, 8.841, 3.46], [2.524, 8.254, 7.081], [2.982, 2.891, 2.846], [9.746, 7.99, 6.232], [1.269, 1.477, 9.952], [8.453, 0.629, 9.1], [2.493, 3.49, 0.063], [3.915, 10.038, 3.083], [7.265, 6.099, 0.536], [8.388, 2.982, 1.067], [5.446, 3.321, 7.052], [4.989, 5.187, 2.917]]}}, "structure_relaxed_by_dft": {"cubic_cell_side_angstrom": 10.287, "positions_angstrom": {"Al": [[5.602, 8.853, 5.267], [0.882, 4.133, 7.928], [7.332, 9.991, 6.899], [8.008, 8.264, 8.98], [2.111, 1.124, 4.893], [2.009, 6.817, 9.57], [4.025, 0.497, 0.654]], "B": [[7.141, 3.73, 5.127], [1.787, 0.742, 2.21], [4.555, 6.792, 0.698], [3.866, 2.544, 9.0], [4.186, 8.488, 9.266], [9.997, 6.671, 0.701], [8.168, 2.229, 3.576], [5.914, 10.23, 9.607]], "N": [[5.6, 6.0, 1.428], [2.216, 3.908, 1.696], [8.605, 7.076, 1.13], [3.067, 7.927, 8.621], [8.744, 1.236, 4.45], [1.797, 10.188, 3.488], [8.493, 2.206, 9.784], [3.064, 1.786, 9.96], [6.98, 9.969, 8.714], [0.757, 1.098, 6.105], [4.586, 3.489, 3.212], [8.603, 0.995, 7.314], [7.853, 9.604, 2.48], [3.225, 1.29, 2.267], [9.715, 8.754, 4.633], [1.063, 3.183, 9.464], [7.755, 4.434, 0.301], [1.922, 4.232, 6.353], [1.763, 2.695, 4.014], [0.837, 8.573, 7.002], [4.185, 8.69, 4.202], [0.626, 5.926, 1.545], [9.809, 3.464, 5.951], [7.648, 2.013, 2.237], [1.776, 7.501, 3.465], [8.947, 9.52, 10.044], [2.987, 6.938, 6.021], [4.533, 9.908, 9.088], [4.453, 2.086, 7.794], [3.111, 6.589, 0.768], [7.369, 4.929, 5.955], [2.87, 9.971, 6.855], [6.098, 2.813, 5.509], [5.903, 0.563, 0.587], [4.706, 4.894, 6.758], [0.907, 0.965, 1.181], [5.53, 0.655, 3.37]], "O": [[4.999, 7.764, 10.114], [6.661, 3.506, 8.134], [9.151, 4.543, 8.118], [5.504, 10.121, 6.544], [2.075, 5.536, 8.313], [5.896, 7.399, 6.212], [0.057, 8.773, 2.012], [9.743, 6.32, 6.228], [5.758, 5.747, 4.22], [7.205, 6.732, 9.297], [7.271, 9.429, 5.15], [3.837, 1.49, 5.075], [0.253, 7.066, 9.792], [3.848, 3.884, 9.443], [3.825, 9.309, 1.622], [9.726, 3.426, 1.856], [7.926, 3.52, 4.044], [0.874, 0.462, 8.758], [8.458, 8.412, 7.202], [0.564, 4.88, 3.855], [3.495, 5.968, 3.276]], "Si": [[7.966, 3.701, 9.047], [1.015, 3.804, 5.012], [9.472, 1.708, 6.023], [8.883, 8.838, 1.301], [5.905, 5.847, 5.869], [8.959, 4.909, 6.453], [1.184, 10.267, 7.245], [5.107, 2.095, 4.258], [8.448, 9.816, 4.088], [6.695, 0.59, 2.077], [4.291, 0.366, 7.51], [3.192, 7.342, 4.359], [2.157, 6.506, 2.125], [0.599, 4.418, 2.274], [3.029, 5.389, 6.851], [0.742, 8.824, 3.464], [2.527, 8.249, 7.076], [2.981, 2.889, 2.849], [9.739, 7.979, 6.224], [1.269, 1.482, 9.952], [8.454, 0.624, 9.083], [2.495, 3.5, 0.072], [3.899, 10.026, 3.086], [7.264, 6.094, 0.532], [8.385, 2.978, 1.064], [5.442, 3.32, 7.053], [4.992, 5.177, 2.915]]}}, "notes_on_the_results": {"known_limit": "Over the 6 cells of amorphous Si₆₅Al₁₈B₁₇ oxynitride with 64% N, 3 of the 43 B atoms have only two neighbours. The learned potential's fast quench often leaves such atoms, so boron's coordination here, and the properties that depend on it, needn't be a real glass's."}, "run_times": ["melt and quench on the learned potential PET-MAD-S 1.6 (with VASP's single points, to correct its pressure), 6 runs (98 to 100 atoms): 3,863 to 6,950 s each on 4 vCPUs (AMD EPYC, Intel Xeon).", "r²SCAN+rVV10 relaxation in VASP, 6 runs (98 to 100 atoms): 187 to 362 s each on 16 vCPUs (AMD EPYC).", "r²SCAN response to a field in VASP, 4 runs (98 to 100 atoms): 399 to 912 s each on 16 vCPUs (AMD EPYC, Intel Xeon).", "r²SCAN+rVV10 force constants in VASP, 4 runs (98 to 100 atoms): 431 to 586 s each on 16 vCPUs (AMD EPYC, Intel Xeon).", "r²SCAN+rVV10 elastic constants in VASP, 6 runs (98 to 100 atoms): 522 to 1,029 s each on 16 vCPUs (AMD EPYC, Intel Xeon).", "HSE06 levels in VASP, 4 runs (98 to 100 atoms): 72 to 126 s each on 16 vCPUs (AMD EPYC, Intel Xeon).", "r²SCAN optical spectrum in VASP, 4 runs (98 to 100 atoms): 351 to 690 s each on 16 vCPUs (AMD EPYC)."]}